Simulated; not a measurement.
{"step": "RhH(CO)4* + O* → RhH(CO)3* + CO2*", "face": "Rh(111)", "about": "Part of a network of reactions for the thermal atomic layer deposition of Rh on itself. The slab was cut from the crystal at rev-vdW-DF2's lattice (a = 3.811 Å), and is 6.6 Å thick, with its lowest 50% of atoms held. In rev-vdW-DF2's tests of this slab with Cl, CO and an adatom, a finer k-mesh than the energies' moved an energy of adsorption by up to 0.01 eV (0.6%), a wider cell (where the site was the same) by 0.04 eV (2.1%), and more held layers by 0.06 eV (3.0%), where the percentages are of those energies' mean size. The clean slab has no moment in rev-vdW-DF2, but r²SCAN+rVV10 has a magnetic state that is 3 meV an atom lower, which isn't used.", "method": "Plane-wave PAW DFT in our DFT code. rev-vdW-DF2 made the structures and vibrations, from starts that learned potentials proposed, and r²SCAN+rVV10, optB88-vdW and RPBE are single points on those structures. optB88-vdW is close kin to rev-vdW-DF2, so their agreement shows little, and RPBE has no dispersion, so it binds large fragments too weakly. A star marks what is adsorbed. Each fragment is alone in its cell on a clean face, where a film that grows is crowded and rough. Energies are electronic, with no zero-point energy unless they say so. The slab is Rh100, with its lowest 50 atoms held, in a cell of 1.57 nm² by 25 Å, with a dipole correction. Its k-mesh is 2×2 shifted for structures and 3×3 for energies, which are extrapolated from a Gaussian smearing of 0.2 eV. Each energy had a search for lower electronic states. rev-vdW-DF2's also tested for a magnet, and the other methods have spin only where it found one. Wavenumbers are with the slab held still, so by the reduced mass the stretch of a bond to one of its atoms is too low, by up to about half where that atom is much the lighter. Reactants and products are each at their lowest found, and apart, from runs that aren't among those timed here. For a metal complex that any cycle doses, a whole silane, H2, O2, O3 and N2O, that is only among the forms in which it lands from the gas. Atoms count as bonded within 1.22 times the sum of their covalent radii plus 0.1 Å, and hollows of different stacking aren't told apart.", "search": "The learned potential PET-MAD began 36 scans and 80 guesses with the bonds half made, and refined the lowest, which it also tried at 24 other places. Another learned potential climbed from 32 copies of the lowest tops. DFT tried 1 of the lowest paths, and a lower one may exist. Moves between sites and conformers are taken to be faster than the step. One calculator jumped between all these structures, which is the likely cause of any warning on its trajectory's energy.", "known_errors": ["Against 15 barriers of small molecules on Ru, Rh, Ir and NiAl, derived from measurements (three are those of functionals that match molecular beams, one of them RPBE), the mean absolute error was 0.41 eV (46% of the mean size) in rev-vdW-DF2, 0.50 (55%) in r²SCAN+rVV10, 0.35 (39%) in optB88-vdW and 0.16 (18%) in RPBE. On average rev-vdW-DF2 put the 7 from the gas 0.56 eV (77%) too low, the 5 splittings on the surface 0.29 eV (31%) too low and the 3 recombinations 0.28 eV (22%) too high. In rev-vdW-DF2, 29 differences between them of over 0.2 eV (0.87 on average) were 58% off, and 86% had the right sign. So rev-vdW-DF2 missed our pass mark (0.2 eV and 25%, with differences under 50% off and 85% right in sign). RPBE met it. Trends between faces are barely tested. No measured case had a halogen, a precursor or a large ligand, or was on Mo or a silicide.", "In all 26 whole reactions that were checked against tabulated enthalpies (of metal halides, carbonyls and RuO₄), all four methods put the way from the gaseous precursor to the film too far uphill, by a mean 1.6 to 1.9 eV a molecule (47% to 57% of the mean size). Their spread doesn't show this error, and how it's shared among the steps is unknown.", "A random 162 steps were searched again on PET-MAD alone, about three times as hard and from another seed. In rev-vdW-DF2 its top was over 0.1 eV lower (about 14% of a typical barrier) in 24, and that much higher in 11. Only 10 of the lower ones were converged saddles that lead to the products, and those were at most 0.5 eV lower.", "As a test of the program alone, VASP made r²SCAN+rVV10 single points on the same structures for 1099 steps of smaller fragments without spin. Its barriers differed from our DFT code's by a mean 0.004 eV (0.6% of their mean size), and by at most 0.03."], "reaction_energy_eV": {"rev-vdW-DF2": -0.17, "r²SCAN+rVV10": -0.03, "optB88-vdW": -0.21, "RPBE": -0.7, "range": "0.67 eV, 241% of their mean size (0.18 eV without RPBE)", "signs": "too near zero to tell"}, "in_rev-vdW-DF2": {"apart": {"RhH(CO)4*": "Rh to 3 Rh; C to 1 Rh (×3); H to 3 Rh", "O*": "O to 3 Rh", "RhH(CO)3*": "Rh to 3 Rh; C to 1 Rh; C to 3 Rh; H to 1 Rh", "CO2*": "no bond to the slab"}, "at_the_top": {"bonds_to_the_slab_Å": {"Rh1–Rh(s)": [2.71, 2.81, 2.87], "C6–Rh(s)": [1.94], "C8–Rh(s)": [2.02, 2.07], "H10–Rh(s)": [1.72], "O11–Rh(s)": [2.01, 2.11]}, "own_bonds_Å": {"Rh1–C2": 1.91, "C2–O3": 1.15, "Rh1–C4": 1.92, "C4–O5": 1.15, "Rh1–C6": 2.07, "C6–O7": 1.18, "C8–O9": 1.2, "Rh1–H10": 1.79, "C8–O11": 1.75}, "bader_charge_e": -0.87, "bader_charges_e": {"Rh1": 0.55, "C2": 1.03, "O3": -1.08, "C4": 1.04, "O5": -1.08, "C6": 0.84, "O7": -1.1, "C8": 0.93, "O9": -1.1, "O11": -0.74}, "work_function_eV": {"clean": 5.42, "with_it": 5.52}, "d_band_centre_of_the_bonded_atoms_when_clean_eV": -1.77, "largest_move_of_a_slab_atom_Å": 0.15, "wavenumbers_cm-1": "480i 38 44 50 65 71 75 89 109 132 201 229 286 291 328 348 356 375 382 396 415 426 443 460 477 546 551 1115 1397 1635 1772 2026 2061"}}, "notes": ["Whatever has over nine atoms other than H is in a wider cell than the rest. Each energy is taken against its own cell's clean slab."], "doubts": ["Some of these results are doubtful; see the notes after them."], "notes_on_the_results": {"doubts": ["RhH(CO)4* is 0.26 eV higher in rev-vdW-DF2 in the lowest pose found with no bond past the usual limit.", "RhH(CO)3* has a ligand that touches its Rh only by another atom than the usual C, which is 2.66 Å away."]}, "run_times": ["a search for a fragment's poses with the learned potential PET-MAD (110 atoms): 2,294 s on 16 vCPUs (AMD EPYC).", "a search for a step's saddles with the learned potential PET-MAD (111 atoms): 5,852 s on 16 vCPUs (AMD EPYC).", "rev-vdW-DF2 search for a saddle and its ends in our DFT code, with the learned potential PET-MAD choosing the steps (111 atoms): 3,179 s on 16 vCPUs (AMD EPYC).", "rev-vdW-DF2 relaxation of a slab in our DFT code (100 atoms): 59 s on 16 vCPUs (AMD EPYC).", "rev-vdW-DF2 single point on a slab in our DFT code, with a search for lower electronic states, 3 runs (100 to 111 atoms): 37 to 1,395 s each on 16 vCPUs (AMD EPYC).", "r²SCAN+rVV10 single point on a slab in our DFT code, with a search for lower electronic states, 2 runs (100 to 111 atoms): 352 to 565 s each on 16 vCPUs (AMD EPYC).", "optB88-vdW single point on a slab in our DFT code, with a search for lower electronic states, 2 runs (100 to 111 atoms): 75 to 178 s each on 16 vCPUs (AMD EPYC).", "RPBE single point on a slab in our DFT code, with a search for lower electronic states, 2 runs (100 to 111 atoms): 57 to 119 s each on 16 vCPUs (AMD EPYC).", "searches for saddles and their ends with a learned potential, and not DFT (111 atoms): 9 s on one shared H100.", "rev-vdW-DF2 force constants of an adsorbate by finite differences in our DFT code, 2 runs (111 atoms): 1,659 to 2,587 s each on 16 vCPUs (AMD EPYC)."]}